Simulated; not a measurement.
{"formula": "Cs3Bi2Br9", "space_group": "P-3m1", "property": "relaxed structure and ground state", "method": {"name": "PBE", "program": "VASP 6.6.1", "in_general": "The crystal is relaxed with density functional theory in VASP, a plane-wave PAW code, using PBE, a GGA functional, with spin. DFT starts from a learned potential's guess (PET-MAD or PET-OMat) where that lies near the starting structure, and from the starting structure too where the guess goes far. A few collinear magnetic orders are tried wherever a moment survives, and the relaxation keeps the starting symmetry unless such an order lowers it. All this is at 0 K, for perfectly ordered crystals, without zero-point energy, spin–orbit coupling, a Hubbard U or long-range dispersion forces. VASP gives the energies, forces and stresses, and our own optimiser moves the atoms and the cell, with the stress corrected for the finite cutoff.", "caveats": ["Spin–orbit coupling, which is left out, may narrow this gap. In our tests on 266 insulators with bismuth, pooled over methods from PBE and r²SCAN to hybrids and G₀W₀, it took 0.45 eV off the gap in the median, and up to 1.7."]}, "values": {"volume_Å3_per_atom": 42.1, "density_g_per_cm3": 4.33, "formation_energy_eV_per_atom": -1.272, "band_gap_eV": 2.61, "least_direct_gap_eV": 2.61, "magnetic_order": "none"}, "structure": {"cell": {"a": 8.204, "c": 10.113}, "sites": [["Cs", "1a", 0, 0, 0], ["Cs", "2d", "1/3", "2/3", 0.3393], ["Bi", "2d", "1/3", "2/3", 0.8145], ["Br", "3e", 0.5, 0, 0], ["Br", "6i", 0.17, 0.83, 0.6664]], "relaxed_in": "PBE", "starting_structure": "a measured one from the Crystallography Open Database", "before_relaxation": {"space_group": "P-3m1", "cell": {"a": 7.972, "c": 9.867}, "sites": [["Cs", "1a", 0, 0, 0], ["Cs", "2d", "1/3", "2/3", 0.3331], ["Bi", "2d", "1/3", "2/3", 0.8082], ["Br", "3e", 0.5, 0, 0], ["Br", "6i", 0.1676, 0.8324, 0.6606]]}}, "measured": ["Measured at an unlisted temperature: a = 7.972 Å and c = 9.867 Å (Lazarini, Acta Crystallographica B 33, 2961, 1977; COD 2106376). The relaxed volume is 8.6% larger. In the measured cell, the relaxed fractional coordinates put every atom within 0.07 Å of its measured place."], "notes_on_the_results": {"notes": ["Relaxed Cs₃Bi₂Br₉: space group P-3m1, 14 atoms in the primitive cell, 42.10 Å³ per atom, 4.33 g/cm³", "Neighbours: Cs1 has 12 Br (6 at 4.10 and 6 at 4.15 Å) [CsBr₁₂ cuboctahedron]. Cs2 has 12 Br (3 at 4.04, 6 at 4.10 and 3 at 4.17 Å) [CsBr₁₂ cuboctahedron]. Bi has 6 Br (3 at 2.76 and 3 at 3.02 Å) [BiBr₆ octahedron, angles 86 to 93°]. Br1 has 2 Bi at 3.02 Å (180° apart) and 4 Cs (2 at 4.10 and 2 at 4.17 Å). Br2 has 1 Bi at 2.76 Å and 4 Cs (1 at 4.04, 2 at 4.10 and 1 at 4.15 Å).", "Formation energy: −1.272 eV per atom, from bcc Cs (space group Im-3m), rhombohedral Bi (space group R-3m) and solid Br₂ (space group Cmce).", "Magnetism: no moments survive from a start with parallel spins.", "Band gap (PBE): 2.61 eV, direct, at Γ. Spin–orbit coupling, which is left out, may narrow this gap. In our tests on 266 insulators with bismuth, pooled over methods from PBE and r²SCAN to hybrids and G₀W₀, it took 0.45 eV off the gap in the median, and up to 1.7."]}, "run_times": {"this_calculation": ["VASP, PBE single point (14 atoms, 18 k-points, spin-polarised, light settings): 64 s on 16 vCPUs (Intel Xeon).", "The learned potential PET-OMat, finite-difference Hessian to precondition DFT's relaxation, 2 runs (14 atoms): 8 to 11 s each on 4 vCPUs.", "VASP, PBE relaxation, 2 runs (14 atoms): 3.0 min (36 k-points, 3 steps) and 3.4 min (18 k-points, 4 steps) on 16 vCPUs (AMD EPYC).", "VASP, PBE single point with band energies, 2 runs (14 atoms, 18 k-points): 89 s (bands at 5 k-points) and 5.3 min (bands at 40 k-points) on 16 vCPUs (AMD EPYC).", "Together these used 3.8 vCPU-hours."]}}